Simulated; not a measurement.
{"formula": "CoMoO4Cl", "space_group": "P4/nmm", "property": "magnetic ground state among collinear orders", "method": {"name": "r²SCAN+U+rVV10 (U = 2.3 eV on Co and 2.7 eV on Mo)", "program": "dft", "known_error": "On oxides and halides with a U in our tests, it told rightly whether a magnet has a net moment or is an antiferromagnet in 158 of 184, missed measured ordered moments by 0.3 μB on average, and gave an order to 10 of 11 that really have none. Its competing phases and elements may have used any of our builds. Put on one zero, their energies agreed within 0.13 meV per atom in nine of ten, but about one magnetic run in fifty ended in another state."}, "notes": ["The moments are spins alone, and a site's is that within a sphere whose radius is about 0.4 of its atom's shortest bond.", "In our tests on oxides, the gap in r²SCAN with a U missed measured ones by 0.5 eV on average, and was about as often too wide as too narrow."], "caution": "Some of these results are doubtful; see the notes after them.", "values": {"magnetic_order": "antiferromagnetic", "kind_of_order_is_decided_in_this_method": false, "net_moment_μB_per_formula_unit": 0.0, "site_moments_μB": {"Co": [2.93, -2.93], "O": [0.07, -0.07], "Cl": [0.22, -0.22]}, "list_of_orders": [{"order": "the ground state's order (spins opposed in half of the Co–Co pairs at 5.18 Å, all at 5.37 Å and all at 6.59 Å)", "energy_meV_per_magnetic_atom": -8.0}, {"order": "spins opposed in half of the Co–Co pairs at 5.18 Å, none at 5.37 Å and all at 6.59 Å", "energy_meV_per_magnetic_atom": -6.3}, {"order": "spins opposed in half of the Co–Co pairs at 5.18 Å, all at 5.37 Å and half at 6.59 Å", "energy_meV_per_magnetic_atom": -3.9}, {"order": "spins opposed in half of the Co–Co pairs at 5.18 Å, none at 5.37 Å and half at 6.59 Å", "energy_meV_per_magnetic_atom": -2.4}, {"order": "spins opposed in all of the Co–Co pairs at 5.18 Å, all at 5.37 Å and none at 6.59 Å", "energy_meV_per_magnetic_atom": -1.4}, {"order": "parallel spins", "energy_meV_per_magnetic_atom": 0}]}, "structure": {"origin_choice": 2, "cell": {"a": 6.601, "c": 5.314}, "sites": [["Co", "2c", 0.25, 0.25, 0.2878], ["Mo", "2a", 0.75, 0.25, 0], ["O", "8i", 0.25, 0.5345, 0.1957], ["Cl", "2c", 0.25, 0.25, 0.6912]], "relaxed_in": "r²SCAN+U+rVV10 (U = 2.3 eV on Co and 2.7 eV on Mo)", "starting_structure": "a calculated one from the Open Quantum Materials Database"}, "ground_state": {"method": "r²SCAN+U+rVV10", "program": "dft", "energy_above_hull_meV_per_atom": 113}, "notes_on_the_results": {"notes": ["By their coarse meshes of k-points, the list's energies can be several meV off.", "Spins are opposed in half of the Co–Co pairs at 5.18 Å and in all at 5.31 Å. The spins form (111) layers 1.5 to 2.0 Å apart, two up and two down.", "This is the lowest state found from nine collinear starts. The list's distances and energies, per Co, are from rougher runs with fewer k-points, on the structure relaxed from parallel spins. With the two compared states relaxed and with the full k-points, this state lies 9.1 meV per Co below parallel spins. The list leaves out further states, from +2.5 up.", "The electrons with a U may settle in several states, and this is the lowest that a search found in this cell."]}}